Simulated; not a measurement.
{"formula": "Pd2Sn", "space_group": "Pnma", "property": "phonon spectrum", "method": {"name": "harmonic phonons by finite displacements in r²SCAN", "program": "The DFT code for the forces and phonopy 4.13 for the interpolation, with our own scripts for the force constants and sums", "known_error": "In our tests on crystals that r²SCAN makes metals without moments, the entropy at 298 K was typically 2% from the measured one and at worst 13% too low (13 crystals), the highest optical frequency at Γ, without any longitudinal shift, typically 4% and at worst 14% (14), and the zone's boundary wasn't tested."}, "notes": ["The force constants are from frozen waves at 8 distinct wavevectors, on a superlattice that is at least 8 Å across.", "The electrons are smeared by 0.15 eV, which weakens any anomaly that comes from the Fermi surface.", "On a superlattice under 10 Å across the displacements may be off by 5% or more, since it has few of the long waves on which they rest.", "The sums over the modes are given whether or not the crystal survives to each temperature, and leave out anharmonicity, thermal expansion and the electrons' part.", "The k-points can move a metal's low modes far: in our tests a denser mesh raised one by half in one metal, and made a large imaginary one real in another.", "An instability that the Fermi surface causes between the calculated wavevectors could be missed, as could a weak one to a uniform strain.", "The Debye temperature is that of a Debye spectrum with the same mean frequency, and can lie far from the usual one, which rests on the sound waves.", "The dispersion's lines are in the reciprocal axes of the conventional cell, and run from Γ up to the wave that doubles the primitive cell. A point with * is interpolated, which is least sure for the lowest branches, and can make a real mode imaginary. On a superlattice under 10 Å across, a low mode with * can be off by half or more, as one was in our test of HfVGe.", "Wavevectors q are in the reciprocal axes of the conventional cell.", "The values leave out spin–orbit coupling."], "values": {"has_imaginary_modes": false, "highest_frequency_cm-1": 201, "optical_frequencies_at_gamma_cm-1": [41, 48, 58, 69, 79, 80, 80, 89, 96, 101, 101, 104, 110, 112, 117, 117, 125, 130, 136, 138, 147, 152, 153, 160, 164, 174, 177, 181, 182, 188, 188, 191, 199], "frequencies_at_zone_boundary_cm-1": {"q = (0, 0, 1/2)": [27, 27, 31, 31, 79, 79, 80, 80, 84, 84, 89, 89, 96, 96, 101, 101, 105, 105, 119, 119, 125, 125, 135, 135, 155, 155, 164, 164, 179, 179, 184, 184, 189, 189, 194, 194], "q = (1/2, 0, 1/2)": [35, 35, 54, 54, 65, 65, 72, 72, 83, 83, 90, 90, 99, 99, 112, 112, 117, 117, 124, 124, 128, 128, 132, 132, 154, 154, 155, 155, 183, 183, 188, 188, 188, 188, 190, 190], "q = (1/2, 0, 0)": [36, 36, 39, 39, 62, 62, 75, 75, 76, 76, 96, 96, 99, 99, 106, 106, 114, 114, 135, 135, 135, 135, 145, 145, 148, 148, 160, 160, 179, 179, 182, 182, 190, 190, 191, 191], "q = (1/2, 1/2, 1/2)": [42, 42, 42, 42, 74, 74, 74, 74, 90, 90, 90, 90, 103, 103, 103, 103, 114, 114, 114, 114, 133, 133, 133, 133, 156, 156, 156, 156, 183, 183, 183, 183, 196, 196, 196, 196], "q = (1/2, 1/2, 0)": [43, 43, 43, 43, 64, 64, 64, 64, 96, 96, 96, 96, 107, 107, 107, 107, 118, 118, 118, 118, 136, 136, 136, 136, 154, 154, 154, 154, 181, 181, 181, 181, 196, 196, 196, 196], "q = (0, 1/2, 0)": [56, 56, 63, 63, 66, 66, 70, 70, 83, 83, 88, 88, 91, 91, 95, 95, 111, 111, 114, 114, 135, 135, 142, 142, 146, 146, 158, 158, 181, 181, 181, 181, 198, 198, 199, 199], "q = (0, 1/2, 1/2)": [62, 62, 63, 63, 70, 70, 82, 82, 84, 84, 89, 89, 93, 93, 96, 96, 100, 100, 119, 119, 132, 132, 133, 133, 148, 148, 161, 161, 183, 183, 190, 190, 192, 192, 201, 201]}, "dispersion_cm-1": {"(ζ, 0, 0)": {"ζ = 0": [0, 0, 0, 41, 48, 58, 69, 79, 80, 80, 89, 96, 101, 101, 104, 110, 112, 117, 117, 125, 130, 136, 138, 147, 152, 153, 160, 164, 174, 177, 181, 182, 188, 189, 191, 199], "ζ = 1/4*": [22, 23, 42, 47, 54, 56, 68, 77, 78, 81, 88, 95, 95, 98, 101, 105, 118, 126, 127, 128, 132, 137, 141, 144, 149, 155, 156, 163, 177, 180, 181, 181, 187, 190, 192, 196], "ζ = 1/2": [36, 36, 39, 39, 62, 62, 75, 75, 76, 76, 96, 96, 99, 99, 106, 106, 114, 114, 135, 135, 135, 135, 145, 145, 148, 148, 160, 160, 179, 179, 182, 182, 190, 190, 191, 191]}, "(0, ζ, 0)": {"ζ = 0": [0, 0, 0, 41, 48, 58, 69, 79, 80, 80, 89, 96, 101, 101, 104, 110, 112, 117, 117, 125, 130, 136, 138, 147, 152, 153, 160, 164, 174, 177, 181, 182, 188, 189, 191, 199], "ζ = 1/4*": [25, 33, 57, 58, 60, 65, 69, 75, 81, 85, 89, 94, 94, 96, 98, 98, 104, 116, 121, 122, 126, 128, 146, 147, 152, 155, 155, 163, 168, 178, 182, 188, 193, 195, 196, 196], "ζ = 1/2": [56, 56, 63, 63, 66, 66, 70, 70, 83, 83, 88, 88, 91, 91, 95, 95, 111, 111, 114, 114, 135, 135, 142, 142, 146, 146, 158, 158, 181, 181, 181, 181, 198, 198, 199, 199]}, "(0, 0, ζ)": {"ζ = 0": [0, 0, 0, 41, 48, 58, 69, 79, 80, 80, 89, 96, 101, 101, 104, 110, 112, 117, 117, 125, 130, 136, 138, 147, 152, 153, 160, 164, 174, 177, 181, 182, 188, 189, 191, 199], "ζ = 1/4*": [14, 16, 37, 41, 48, 65, 76, 79, 80, 83, 91, 98, 98, 101, 102, 103, 110, 111, 119, 124, 127, 133, 134, 137, 153, 157, 162, 165, 177, 178, 180, 185, 188, 191, 191, 197], "ζ = 1/2": [27, 27, 31, 31, 79, 79, 80, 80, 84, 84, 89, 89, 96, 96, 101, 101, 105, 105, 119, 119, 125, 125, 135, 135, 155, 155, 164, 164, 179, 179, 184, 184, 189, 189, 194, 194]}}, "density_of_states": {"bin_width_cm-1": 20, "percent_of_modes": [0, 4, 7, 12, 16, 13, 12, 11, 5, 19, 0]}, "mean_frequency_cm-1": 121, "mean_frequency_by_element_cm-1": {"Pd": 115, "Sn": 133}, "debye_temperature_of_the_mean_frequency_K": 231, "widest_gap_cm-1": 0, "zero_point_energy_meV_per_atom": 22.4, "vibrational_free_energy_meV_per_atom": {"50 K": 21, "100 K": 15, "200 K": -11, "298 K": -48, "600 K": -207, "1000 K": -478}, "vibrational_entropy_J_per_K_mol_atoms": {"50 K": 6.2, "100 K": 16.9, "200 K": 31.8, "298 K": 41.3, "600 K": 58.4, "1000 K": 71.1}, "isochoric_heat_capacity_J_per_K_mol_atoms": {"50 K": 11.0, "100 K": 19.2, "200 K": 23.2, "298 K": 24.2, "600 K": 24.7, "1000 K": 24.9}, "isochoric_specific_heat_at_298_K_J_per_g_K": 0.219, "mean_on_site_force_constant_N_per_m": {"Pd": 94, "Sn": 143}, "rms_displacement_along_one_axis_at_298_K_Å": {"Pd": 0.102, "Sn": 0.095}, "rms_displacement_along_one_axis_at_0_K_Å": {"Pd": 0.041, "Sn": 0.038}, "rms_displacement_by_axis_at_298_K_Å": {"Pd": {"a": 0.105, "b": 0.104, "c": 0.097}, "Sn": {"a": 0.104, "b": 0.091, "c": 0.089}}}, "structure": {"cell": {"a": 5.701, "b": 4.335, "c": 8.16}, "sites": [["Pd", "4c", 0.0479, 0.25, 0.2079], ["Pd", "4c", 0.1718, 0.25, 0.5603], ["Sn", "4c", 0.205, 0.25, 0.8881]], "relaxed_in": "r²SCAN", "starting_structure": "a calculated one from the Materials Project"}, "ground_state": {"method": "r²SCAN", "program": "dft", "energy_above_hull_meV_per_atom": 0, "magnetic_order": "none"}, "notes_on_the_results": {"notes": ["The zone's boundary is listed only where a wave doubles the cell. The softest mode there has 65% of its kinetic energy on Pd and 35% on Sn, and moves the atoms mostly along b.", "The spectrum has no gap wider than 6 cm⁻¹."]}, "run_times": {"this_property": ["r²SCAN single point (12 atoms, 384 k-points): 66 s on 4 vCPUs (AMD EPYC).", "r²SCAN single point, 50 runs: from 29 s (12 atoms, 384 k-points) to 3.0 min (24 atoms, 192 k-points) on 16 vCPUs (AMD EPYC), summing to 59 min.", "phonopy, phonon spectrum and thermal properties from given force constants (12 atoms): 1 s on 4 vCPUs (AMD EPYC).", "phonopy, phonon density of states from given force constants (12 atoms): 2 s on 4 vCPUs (AMD EPYC).", "phonopy, phonon dispersion from given force constants (12 atoms): 1 s on 4 vCPUs (AMD EPYC).", "Together these used 16 vCPU-hours."]}}